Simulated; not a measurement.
{"formula": "W5B21", "space_group": "P6_3/m", "property": "cell", "units": {"volume": "Å³ per atom", "a": "Å", "c": "Å"}, "notes": ["A calculated cell leaves out zero-point and thermal expansion, unless its method names them.", "The compound usually called WB₄ is really about WB₄.₂, with triangles of B in place of a third of the W on one site, at random. This is an ordered model of it. Stoichiometric WB₄, made under high pressure, is calculated apart.", "A method without structure_from relaxed the crystal itself. Its time sums all of its runs on this crystal, with any search of magnetic orders. A method with structure_from starts from that ground state, whose runs its time leaves out, and so does one with relaxed_again_from, which then relaxes the crystal by its own method. Runs on elements and free atoms, which many crystals share, are mostly left out too. Machines differ, so like runs' times can differ severalfold. K-points are counted before symmetry."], "calculated": {"the local density approximation": [{"method": "LDA", "program": "our DFT code", "values": {"volume": 8.27, "a": 8.896, "c": 6.276}, "vCPU_hours": 1.8, "longest_run": "Our DFT code, LDA single point (104 atoms, 48 k-points, spin-polarised, light settings): 90 s on 16 vCPUs (Intel Xeon)"}], "GGAs": [{"method": "AM05", "program": "VASP 6.6.1", "values": {"volume": 8.4, "a": 8.953, "c": 6.289}}, {"method": "BLYP", "program": "our DFT code", "values": {"volume": 8.8, "a": 9.037, "c": 6.472}, "vCPU_hours": 1.4, "longest_run": "Our DFT code, BLYP single point (104 atoms, 48 k-points, spin-polarised, light settings): 55 s on 16 vCPUs (Intel Xeon)"}, {"method": "PBE", "program": "our DFT code", "values": {"volume": 8.58, "a": 8.998, "c": 6.364}, "vCPU_hours": 1.3, "longest_run": "Our DFT code, PBE single point (52 atoms, 96 k-points, spin-polarised, light settings): 75 s on 16 vCPUs (Intel Xeon)"}, {"method": "PBEsol", "program": "our DFT code", "values": {"volume": 8.43, "a": 8.959, "c": 6.31}, "vCPU_hours": 1.2, "longest_run": "Our DFT code, PBEsol single point (52 atoms, 96 k-points, spin-polarised, light settings): 42 s on 16 vCPUs (Intel Xeon)"}, {"method": "revPBE", "program": "our DFT code", "values": {"volume": 8.68, "a": 9.033, "c": 6.385}, "vCPU_hours": 1.4, "longest_run": "Our DFT code, revPBE single point (104 atoms, 48 k-points, spin-polarised, light settings): 72 s on 16 vCPUs (Intel Xeon)"}, {"method": "RPBE", "program": "our DFT code", "values": {"volume": 8.71, "a": 9.043, "c": 6.392}, "vCPU_hours": 1.3, "longest_run": "Our DFT code, RPBE single point (52 atoms, 96 k-points, spin-polarised, light settings): 39 s on 16 vCPUs (Intel Xeon)"}, {"method": "PBEsol, at 300 K with vibrations, on the crystal relaxed again in that", "program": "Our DFT code; the learned potential PET-OMAD; the learned potential PET-MAD; the learned potential PET-OMat", "relaxed_again_from": "r²SCAN", "calculation": "quasi-harmonic phonons", "notes": ["Learned potentials only chose its wavevectors and screened its stability."], "values": {"volume": 8.53}, "details": {"volume": "and 8.44 without them"}, "vCPU_hours": 64, "longest_run": "Our DFT code, PBEsol single point (104 atoms, 48 k-points): 3.2 min on 16 vCPUs (Intel Xeon)"}], "GGAs with dispersion forces": [{"method": "BEEF-vdW", "program": "VASP 6.6.1", "values": {"volume": 8.59, "a": 8.995, "c": 6.373}}, {"method": "optB86b-vdW", "program": "VASP 6.6.1", "values": {"volume": 8.56, "a": 8.99, "c": 6.359}}, {"method": "optB88-vdW", "program": "VASP 6.6.1", "values": {"volume": 8.62, "a": 8.992, "c": 6.4}}, {"method": "PBE+D3", "program": "our DFT code", "values": {"volume": 8.4, "a": 8.936, "c": 6.316}, "vCPU_hours": 1.2, "longest_run": "Our DFT code, PBE+D3 single point with band energies (52 atoms, 175 k-points, bands at 96 k-points): 43 s on 16 vCPUs (AMD EPYC)"}, {"method": "rev-vdW-DF2", "program": "VASP 6.6.1", "values": {"volume": 8.54, "a": 8.981, "c": 6.359}}, {"method": "revPBE+D3", "program": "our DFT code", "values": {"volume": 8.32, "a": 8.911, "c": 6.29}, "vCPU_hours": 1.6, "longest_run": "Our DFT code, revPBE+D3 single point (104 atoms, 48 k-points, spin-polarised, light settings): 74 s on 16 vCPUs (Intel Xeon)"}, {"method": "rVV10", "program": "VASP 6.6.1", "values": {"volume": 8.66, "a": 9.009, "c": 6.407}}, {"method": "vdW-DF-cx", "program": "VASP 6.6.1", "values": {"volume": 8.54, "a": 8.991, "c": 6.34}}, {"method": "vdW-DF2", "program": "VASP 6.6.1", "values": {"volume": 8.86, "a": 9.044, "c": 6.508}}, {"method": "vdW-DF3-opt2", "program": "VASP 6.6.1", "values": {"volume": 8.52, "a": 8.973, "c": 6.353}}], "meta-GGAs": [{"method": "LAK", "program": "VASP 6.6.1", "values": {"volume": 8.61, "a": 8.987, "c": 6.398}}, {"method": "MS2", "program": "VASP 6.6.1", "values": {"volume": 8.44, "a": 8.925, "c": 6.363}}, {"method": "revTPSS", "program": "VASP 6.6.1", "values": {"volume": 8.43, "a": 8.954, "c": 6.311}}, {"method": "r²SCAN", "program": "our DFT code", "values": {"volume": 8.5, "a": 8.969, "c": 6.346}, "vCPU_hours": 1.4, "longest_run": "Our DFT code, r²SCAN single point with density of states (52 atoms, 80 k-points, 640-point k-mesh for the density of states): 79 s on 16 vCPUs (Intel Xeon)"}, {"method": "r²SCAN", "program": "VASP 6.6.1", "values": {"volume": 8.5, "a": 8.967, "c": 6.345}}, {"method": "r²SCAN+D3", "program": "our DFT code", "values": {"volume": 8.42, "a": 8.941, "c": 6.323}, "vCPU_hours": 1.2, "longest_run": "Our DFT code, r²SCAN+D3 single point (52 atoms, 96 k-points, spin-polarised, light settings): 35 s on 16 vCPUs (AMD EPYC)"}, {"method": "r²SCAN+D4", "program": "our DFT code", "values": {"volume": 8.44, "a": 8.949, "c": 6.329}, "vCPU_hours": 1.3, "longest_run": "Our DFT code, r²SCAN+D4 single point (52 atoms, 96 k-points, spin-polarised, light settings): 39 s on 16 vCPUs (AMD EPYC)"}, {"method": "r²SCAN+rVV10", "program": "our DFT code", "values": {"volume": 8.47, "a": 8.96, "c": 6.336}, "vCPU_hours": 1.4, "longest_run": "Our DFT code, r²SCAN+rVV10 single point (52 atoms, 96 k-points, spin-polarised, light settings): 42 s on 16 vCPUs (Intel Xeon)"}, {"method": "SCAN", "program": "VASP 6.6.1", "values": {"volume": 8.43, "a": 8.93, "c": 6.346}}, {"method": "r²SCAN, at 300 K with vibrations", "program": "Our DFT code; the learned potential PET-OMAD; the learned potential PET-MAD; the learned potential PET-OMat", "structure_from": "r²SCAN", "calculation": "quasi-harmonic phonons", "notes": ["Learned potentials only chose its wavevectors and screened its stability."], "values": {"volume": 8.59}, "details": {"volume": "and 8.50 without them"}, "vCPU_hours": 86, "longest_run": "Our DFT code, r²SCAN single point (104 atoms, 48 k-points): 4.1 min on 16 vCPUs (Intel Xeon)"}], "hybrid functionals": [{"method": "B3LYP", "program": "our DFT code", "values": {"volume": 8.61, "a": 8.979, "c": 6.413}, "vCPU_hours": 13, "longest_run": "Our DFT code, B3LYP relaxation (52 atoms, 36 k-points, 6 steps): 19 min on 16 vCPUs (Intel Xeon)"}, {"method": "HSE06", "program": "our DFT code", "values": {"volume": 8.43, "a": 8.947, "c": 6.323}, "vCPU_hours": 8.6, "longest_run": "Our DFT code, HSE06 relaxation (52 atoms, 36 k-points, 5 steps): 14 min on 16 vCPUs (Intel Xeon)"}, {"method": "HSE06+D3", "program": "our DFT code", "values": {"volume": 8.23, "a": 8.878, "c": 6.269}, "vCPU_hours": 8.1, "longest_run": "Our DFT code, HSE06+D3 relaxation (52 atoms, 36 k-points, 6 steps): 15 min on 16 vCPUs (Intel Xeon)"}, {"method": "HSEsol", "program": "our DFT code", "values": {"volume": 8.34, "a": 8.921, "c": 6.291}, "vCPU_hours": 11, "longest_run": "Our DFT code, HSEsol relaxation (52 atoms, 36 k-points, 6 steps): 13 min on 16 vCPUs (AMD EPYC)"}, {"method": "PBE0", "program": "our DFT code", "values": {"volume": 8.43, "a": 8.946, "c": 6.323}, "vCPU_hours": 10, "longest_run": "Our DFT code, PBE0 relaxation (52 atoms, 36 k-points, 5 steps): 11 min on 16 vCPUs (AMD EPYC)"}, {"method": "r²SCAN0", "program": "our DFT code", "values": {"volume": 8.38, "a": 8.931, "c": 6.311}, "vCPU_hours": 11, "longest_run": "Our DFT code, r²SCAN0 relaxation (52 atoms, 36 k-points, 5 steps): 17 min on 16 vCPUs (Intel Xeon)"}, {"method": "r²SCANh", "program": "our DFT code", "values": {"volume": 8.45, "a": 8.953, "c": 6.329}, "vCPU_hours": 9.2, "longest_run": "Our DFT code, r²SCANh relaxation (52 atoms, 36 k-points, 6 steps): 13 min on 16 vCPUs (AMD EPYC)"}]}, "without_a_value": [{"methods": ["PBE+U in our DFT code"], "why": "Our set-up doesn't run it: PBE+U's Hubbard U and elements' energies were fitted to oxides, and don't hold in an alloy."}, {"methods": ["OFR2 in VASP"], "why": "Our set-up doesn't run it."}, {"methods": ["AFQMC on the volume, on r²SCAN in our DFT code"], "why": "Our set-up doesn't run it: As it's set up here, AFQMC walks closed shells at one k-point, so it takes only an insulator without moments, and this crystal isn't one."}], "notes_on_the_results": {"notes": ["The starting structure is a guess, made by ordering the partly filled sites of the structure that Lech et al. measured in 2015, with 52 atoms in the primitive cell."]}}